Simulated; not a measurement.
{"material": "amorphous SiO₂/largely crystalline HfO₂ with an oxide layer of 75% Y and 25% W", "family": "dipole layers between amorphous silica and largely crystalline hafnia", "design": {"dopant": "Y", "codopant": "W", "share": 25}, "added_cations_1e14_per_cm2": {"W": 1.81, "Y": 5.44}, "method": "Learned potentials made this structure. NEP89 quenched the two films, and PET-MAD relaxed them, and then, with every mass set to 25 u, melted the middle of the stack at 5000 K, held it at 3200 K for 4.5 ps, cooled it to 1400 K in 9 ps and then to 100 K, and relaxed it. r²SCAN at 500 eV (PAW, Γ point, dipole correction) then relaxed it for up to 12 steps, towards 0.12 eV/Å. Atoms tagged 0 stayed where the potentials put them, and those tagged 2 moved as one body. The undoped stacks' and crystalline oxides' values were calculated beforehand in the DFT code, with the same PAW files. A threshold shift is the vacuum step of a blank, which is the same stack with a layer of HfO₂, less this stack's.", "check_against_measurements": "This method missed its check: for six elements, differences between mean shifts were 0.32 V off, where 0.25 was allowed and predicting no change gives 0.44. That supports a large change's direction, and not its size. The other quantities are unchecked. No measured shift was compared for W. Measured with Y alone, in other stacks: −0.14 V for 0.1 nm of its oxide, and −0.22 V for 0.7 nm (Zheng et al., IEEE Transactions on Electron Devices, 2022).", "limits": "There is no silicon channel, gate metal or fixed charge, and the layer was put at the interface by hand. The potentials have no explicit long-range electrostatics. PET-MAD's energies favour large dipoles more than r²SCAN's do, so it probably exaggerates differences between layers. The slab's free faces can set its gap. The melt's height is fixed by an assumed volume for each oxide, which the added thickness mostly repeats.", "note": "This is one small glass. Its step scatters from glass to glass by 0.6 to 1.2 V, depending on the layer, so only the mean of many is a prediction. A state's shares are as the DFT code divides it among the atoms, and another division would give other shares.", "zero_of_the_shifts": "The blank only adds HfO₂ to HfO₂, which should shift nothing, yet its vacuum step lies 0.26 ± 0.05 V from that of the stack with no layer, for an unknown cause. So the zero of these shifts is unsure by about that much, and those from the blank were mostly more negative than the measured ones.", "threshold_shift_of_all_cells_V": {"mean": -0.401, "standard_error": 0.072, "cells": 128, "mean_from_the_stack_with_no_layer": -0.137}, "r2SCAN": {"vacuum_step_hafnia_less_silica_eV": -1.648, "slab_gap_eV": 3.323, "highest_filled_state_shares": {"Si": 0.01, "O": 0.96, "Hf": 0.01, "Y": 0.02, "W": 0.0}, "lowest_empty_state_shares": {"Si": 0.0, "O": 0.4, "Hf": 0.03, "Y": 0.02, "W": 0.55}, "threshold_shift_V": -0.131, "largest_force_left_eV_per_angstrom": 0.067, "dopants": {"W": {"effective_coordination_number": 4.69, "oxygen_bond_angstrom": 1.85, "share_of_its_oxygens_on_Si": 0.11, "share_of_its_oxygens_on_Hf": 0.44}, "Y": {"effective_coordination_number": 5.36, "oxygen_bond_angstrom": 2.247, "share_of_its_oxygens_on_Si": 0.33, "share_of_its_oxygens_on_Hf": 0.46}}, "Si_O_Si_bridges": 44, "oxygens_on_one_Si": 8, "O_O_bonds": 0}, "structure_from_the_learned_potentials": {"cell_angstrom": [10.5, 10.5, 30.0], "elements": "Si O O Si O O O O O O O O O O Si O O O O Si O Si O Si O O O Si O O Si O Si Si O O O O O Si O O Si Si Si Si Si O O O O O O Si Si O O O Si Si Si Si O O O O O O Si Si O O O O O Hf O O Hf Hf O O O Hf Hf O Hf O Hf O O Hf O O O O O O O O O O Hf Hf O Hf O Hf Hf Hf O O Hf O O O O O O O O Hf O O O O O O Hf O O Hf O Hf Hf O Hf O Hf Hf Hf O O O O O O Y O O O O W O O Y O O Y Y O W O Y O Y O", "tags": "01100000110010110111111101010010011001101110101111100110110000110000011012222112121222122211122222122121112111112111221112112121122211112221212211111111111111111111111", "positions_angstrom": [[5.218, 5.362, 8.244], [1.997, 6.633, 11.759], [9.349, 3.057, 9.528], [4.324, 3.213, 6.355], [1.137, 1.319, 6.171], [6.629, 0.207, 6.373], [0.399, 10.289, 8.325], [4.559, 6.758, 7.685], [3.026, 4.824, 9.985], [4.027, 10.434, 13.488], [2.836, 3.386, 5.713], [2.194, 7.564, 6.901], [1.057, 8.439, 10.081], [7.838, 1.337, 8.491], [1.783, 3.818, 9.517], [8.388, 5.366, 10.186], [4.456, 1.588, 6.484], [9.021, 9.068, 10.027], [5.736, 5.477, 9.772], [8.803, 0.827, 12.515], [4.516, 6.77, 11.449], [4.402, 9.825, 9.703], [3.534, 0.176, 10.784], [7.043, 1.351, 15.068], [0.028, 6.51, 5.753], [8.538, 9.682, 12.612], [10.154, 7.907, 7.906], [1.184, 8.005, 11.628], [5.563, 3.87, 5.479], [4.366, 4.037, 7.778], [1.041, 2.326, 12.223], [4.326, 9.26, 6.532], [7.028, 4.199, 6.181], [9.537, 4.664, 9.295], [7.368, 7.605, 11.651], [3.38, 8.829, 8.897], [7.637, 2.713, 6.389], [5.491, 9.015, 10.603], [6.501, 10.312, 15.199], [1.472, 2.885, 6.45], [3.491, 4.546, 12.526], [7.477, 1.994, 16.478], [5.68, 7.856, 11.728], [0.607, 7.782, 6.583], [3.289, 5.669, 11.427], [0.201, 0.11, 6.704], [8.748, 8.456, 11.502], [6.802, 4.782, 12.238], [10.342, 1.219, 12.234], [5.168, 4.867, 15.102], [5.594, 8.221, 13.298], [1.792, 2.91, 8.041], [9.182, 0.542, 6.392], [6.918, 4.746, 10.649], [8.007, 2.187, 9.825], [9.522, 5.233, 7.802], [6.804, 3.224, 10.058], [1.448, 2.769, 10.722], [10.381, 8.952, 9.138], [7.81, 1.194, 6.889], [5.103, 0.162, 6.925], [3.623, 8.076, 7.472], [0.586, 4.915, 9.646], [8.034, 1.284, 11.173], [5.194, 0.178, 8.533], [0.514, 9.245, 5.868], [6.644, 5.122, 7.476], [0.252, 3.848, 5.976], [9.777, 5.136, 6.215], [2.963, 0.036, 12.32], [0.704, 3.441, 13.351], [8.309, 4.967, 5.493], [5.182, 4.619, 18.645], [5.452, 8.393, 22.696], [5.453, 5.674, 22.512], [1.955, 6.928, 24.093], [1.954, 5.675, 22.512], [5.187, 1.99, 18.687], [0.2, 8.452, 19.073], [5.45, 1.673, 24.085], [8.93, 9.638, 18.883], [3.7, 0.38, 24.45], [3.684, 9.804, 20.799], [7.201, 9.511, 22.982], [0.202, 4.266, 22.999], [1.949, 3.148, 22.703], [3.721, 8.541, 19.19], [7.199, 2.82, 24.519], [8.949, 1.673, 24.088], [8.952, 3.151, 22.706], [6.057, 2.41, 14.315], [3.693, 3.195, 19.284], [10.479, 1.733, 20.161], [7.201, 8.075, 24.516], [1.945, 0.425, 22.498], [8.956, 5.679, 22.518], [8.949, 0.426, 22.499], [1.954, 8.395, 22.695], [7.392, 1.67, 19.986], [0.2, 2.82, 24.521], [5.45, 0.422, 22.498], [7.194, 7.054, 20.657], [3.702, 4.263, 22.992], [1.94, 0.64, 20.36], [0.198, 9.74, 20.85], [5.48, 5.822, 20.358], [3.704, 8.077, 24.514], [1.975, 5.932, 20.403], [5.415, 5.914, 16.783], [0.425, 3.341, 19.009], [5.511, 7.189, 18.696], [3.354, 8.647, 17.069], [5.453, 6.927, 24.094], [5.492, 9.697, 18.927], [0.14, 6.996, 20.45], [3.73, 1.792, 20.748], [7.199, 0.378, 24.454], [3.705, 5.632, 24.467], [3.747, 4.525, 20.87], [8.332, 6.556, 14.885], [0.222, 4.495, 20.824], [3.703, 9.511, 22.978], [0.368, 7.792, 16.985], [2.077, 2.033, 18.844], [7.203, 5.632, 24.472], [3.751, 7.048, 20.594], [8.953, 8.398, 22.704], [7.187, 9.739, 20.86], [8.882, 5.722, 20.333], [5.452, 3.147, 22.7], [0.21, 5.632, 24.475], [1.949, 1.673, 24.086], [7.166, 4.548, 20.763], [5.498, 0.719, 20.282], [7.172, 8.432, 19.236], [2.032, 4.562, 18.928], [0.204, 9.513, 22.98], [0.197, 0.378, 24.455], [8.955, 6.93, 24.1], [8.921, 0.478, 20.424], [7.202, 4.265, 22.997], [1.882, 9.715, 18.965], [3.7, 2.821, 24.516], [0.207, 8.076, 24.514], [10.106, 7.75, 12.073], [9.13, 4.377, 18.747], [2.352, 1.514, 12.732], [4.463, 9.119, 15.069], [8.75, 7.092, 18.632], [8.332, 1.325, 13.97], [0.915, 5.575, 15.736], [2.345, 3.102, 15.355], [2.161, 7.293, 16.55], [1.882, 9.291, 12.363], [2.03, 7.252, 18.769], [9.216, 5.909, 16.713], [7.201, 4.996, 16.859], [2.485, 7.794, 14.896], [7.067, 3.16, 18.243], [7.249, 4.513, 14.343], [9.334, 4.048, 15.049], [0.671, 3.843, 15.287], [5.926, 7.659, 15.961], [4.047, 3.239, 14.032], [3.297, 5.932, 16.825], [7.443, 8.376, 14.434], [0.28, 3.178, 16.953]]}, "structure_after_r2SCAN": {"cell_angstrom": [10.5, 10.5, 30.0], "elements": "Si O O Si O O O O O O O O O O Si O O O O Si O Si O Si O O O Si O O Si O Si Si O O O O O Si O O Si Si Si Si Si O O O O O O Si Si O O O Si Si Si Si O O O O O O Si Si O O O O O Hf O O Hf Hf O O O Hf Hf O Hf O Hf O O Hf O O O O O O O O O O Hf Hf O Hf O Hf Hf Hf O O Hf O O O O O O O O Hf O O O O O O Hf O O Hf O Hf Hf O Hf O Hf Hf Hf O O O O O O Y O O O O W O O Y O O Y Y O W O Y O Y O", "tags": "01100000110010110111111101010010011001101110101111100110110000110000011012222112121222122211122222122121112111112111221112112121122211112221212211111111111111111111111", "positions_angstrom": [[5.218, 5.362, 8.244], [1.944, 6.57, 11.719], [9.343, 3.06, 9.547], [4.324, 3.213, 6.355], [1.137, 1.319, 6.171], [6.629, 0.207, 6.373], [0.399, 10.289, 8.325], [4.559, 6.758, 7.685], [3.028, 4.826, 9.924], [4.019, 10.473, 13.533], [2.836, 3.386, 5.713], [2.194, 7.564, 6.901], [1.054, 8.457, 10.088], [7.838, 1.337, 8.491], [1.789, 3.816, 9.483], [8.392, 5.373, 10.169], [4.456, 1.588, 6.484], [8.993, 9.026, 9.98], [5.742, 5.526, 9.756], [8.822, 0.76, 12.407], [4.46, 6.744, 11.415], [4.44, 9.785, 9.684], [3.626, 0.101, 10.821], [7.156, 1.226, 14.953], [0.028, 6.51, 5.753], [8.493, 9.64, 12.504], [10.154, 7.907, 7.906], [1.181, 7.968, 11.618], [5.563, 3.87, 5.479], [4.366, 4.037, 7.778], [1.022, 2.193, 12.078], [4.326, 9.26, 6.532], [7.028, 4.199, 6.181], [9.545, 4.66, 9.292], [7.364, 7.53, 11.638], [3.38, 8.829, 8.897], [7.637, 2.713, 6.389], [5.553, 8.923, 10.5], [6.6, 10.194, 15.051], [1.472, 2.885, 6.45], [3.431, 4.469, 12.438], [7.597, 1.82, 16.369], [5.665, 7.788, 11.653], [0.607, 7.782, 6.583], [3.25, 5.632, 11.385], [0.201, 0.11, 6.704], [8.734, 8.394, 11.44], [6.747, 4.73, 12.156], [10.36, 1.049, 12.011], [5.212, 4.744, 14.837], [5.553, 8.209, 13.201], [1.792, 2.91, 8.041], [9.182, 0.542, 6.392], [6.914, 4.75, 10.584], [7.985, 2.205, 9.802], [9.522, 5.233, 7.802], [6.779, 3.248, 9.956], [1.474, 2.715, 10.633], [10.381, 8.952, 9.138], [7.81, 1.194, 6.889], [5.103, 0.162, 6.925], [3.623, 8.076, 7.472], [0.588, 4.904, 9.654], [7.971, 1.334, 11.169], [5.194, 0.178, 8.533], [0.514, 9.245, 5.868], [6.644, 5.122, 7.476], [0.252, 3.848, 5.976], [9.777, 5.136, 6.215], [2.991, -0.033, 12.323], [0.604, 3.269, 13.211], [8.309, 4.967, 5.493], [5.165, 4.412, 18.317], [5.439, 8.128, 22.339], [5.441, 5.409, 22.154], [1.943, 6.663, 23.736], [1.942, 5.41, 22.154], [5.203, 1.777, 18.353], [0.179, 8.216, 18.749], [5.437, 1.408, 23.728], [8.907, 9.424, 18.52], [3.688, 0.115, 24.092], [3.671, 9.559, 20.464], [7.188, 9.245, 22.625], [0.19, 4.0, 22.642], [1.937, 2.883, 22.346], [3.704, 8.287, 18.881], [7.186, 2.555, 24.162], [8.936, 1.408, 23.73], [8.939, 2.886, 22.349], [6.166, 2.279, 14.206], [3.687, 2.947, 18.937], [10.473, 1.478, 19.825], [7.188, 7.809, 24.158], [1.933, 0.159, 22.141], [8.943, 5.414, 22.161], [8.936, 0.161, 22.142], [1.941, 8.13, 22.338], [7.371, 1.443, 19.715], [0.187, 2.554, 24.164], [5.438, 0.157, 22.14], [7.185, 6.808, 20.309], [3.689, 3.998, 22.635], [1.93, 0.392, 20.017], [0.168, 9.486, 20.501], [5.458, 5.59, 20.028], [3.691, 7.811, 24.157], [1.954, 5.67, 20.054], [5.434, 5.753, 16.519], [0.419, 3.071, 18.671], [5.468, 6.977, 18.418], [3.325, 8.439, 16.802], [5.44, 6.661, 23.737], [5.467, 9.479, 18.573], [0.136, 6.748, 20.135], [3.73, 1.548, 20.405], [7.186, 0.113, 24.097], [3.693, 5.366, 24.109], [3.738, 4.265, 20.523], [8.336, 6.415, 14.63], [0.216, 4.232, 20.486], [3.69, 9.246, 22.621], [0.372, 7.632, 16.666], [2.086, 1.777, 18.52], [7.19, 5.366, 24.115], [3.72, 6.79, 20.281], [8.94, 8.132, 22.347], [7.177, 9.484, 20.506], [8.893, 5.501, 19.99], [5.44, 2.882, 22.343], [0.197, 5.367, 24.118], [1.936, 1.408, 23.729], [7.167, 4.291, 20.365], [5.491, 0.487, 19.929], [7.155, 8.204, 18.891], [2.007, 4.304, 18.578], [0.191, 9.248, 22.623], [0.185, 0.113, 24.098], [8.942, 6.665, 23.743], [8.903, 0.237, 20.07], [7.189, 4.0, 22.64], [1.863, 9.479, 18.638], [3.687, 2.555, 24.158], [0.194, 7.811, 24.157], [10.094, 7.728, 12.047], [9.202, 4.201, 18.378], [2.33, 1.43, 12.636], [4.544, 9.069, 15.013], [8.776, 6.9, 18.348], [8.469, 1.256, 13.89], [0.957, 5.337, 15.68], [2.431, 3.018, 15.112], [2.159, 7.057, 16.238], [1.927, 9.216, 12.37], [1.996, 7.007, 18.455], [9.247, 5.78, 16.428], [7.213, 4.846, 16.618], [2.528, 7.57, 14.612], [7.08, 3.033, 18.046], [7.313, 4.371, 14.191], [9.374, 3.949, 14.954], [0.703, 3.611, 15.127], [6.012, 7.555, 15.825], [4.148, 3.075, 13.799], [3.341, 5.744, 16.564], [7.464, 8.247, 14.26], [0.329, 2.692, 16.641]]}, "run_times": ["melt and quench of 2 cells with the learned potential PET-MAD, 64 runs (167 atoms): 2,083 to 6,681 s each on 4 vCPUs (AMD EPYC, Intel Xeon).", "r²SCAN relaxation, 128 runs (167 atoms): 107 to 625 s each on 16 vCPUs (AMD EPYC, Intel Xeon).", "HSE06 single point, 4 runs (167 atoms): 434 to 575 s each on 16 vCPUs (AMD EPYC)."]}